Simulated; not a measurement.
{"conductor": "Rh (fcc)", "boundary": "Σ7 (321)[-111] symmetric tilt boundary", "disorientation_deg": 38.2, "guest": "Ag", "series": ["The resistance that guests add to the Σ7 (321)[-111] symmetric tilt boundary of Rh (fcc)", "The resistance that Ag adds to conductors' grain boundaries"], "method": "Landauer transmission at zero bias between two semi-infinite perfect crystals, from plane-wave PAW DFT in our DFT code, in r²SCAN, PBEsol and LAK (the meta-GGA of Lebeda, Aschebrock and Kümmel), all on one structure. The junction's potential comes from a slab of 96 atoms, with about 15 Å or more of each crystal, k-points that span 38 Å or more, a Gaussian smearing of 0.1 eV and no search for lower electronic states. Each crystal's potential comes from a bulk run of its own. The plane waves fade out smoothly around 450 eV in r²SCAN, 360 eV in PBEsol and 570 eV in LAK. The conductance per area, G, is averaged over the electrons' energies at 300 K, with the atoms at rest, and is summed over 470 inequivalent k-points in r²SCAN, which the program refined. With G₁ and G₂ the perfect crystals' ballistic conductances, the specific resistance is 1/G − (1/G₁ + 1/G₂)/2, a formula that takes the arriving electrons' directions to be randomised. 1 fΩ m² is 10⁻¹⁵ Ω m². Those sizes and methods are of the cell with 3.7 guests per nm². The clean boundary has the same cutoffs, in its own repeat.", "structure_found_by": "The clean boundary is flat, ordered and at 0 K. 1,778 trials on interatomic potentials, ranked by the learned potential PET-MAD, proposed its forms. r²SCAN relaxed the best in a periodic bicrystal, whose boundaries are about 12 Å apart, and this is the lowest that ended soundly, or the simplest that ties with it. It was then set between two perfect crystals at r²SCAN's lattice, which were held at the offset of that bicrystal's grains, and r²SCAN relaxed the 19 Å between them again, in a slab with about 7 Å or more of each. At 1.23 guests per nm², a learned potential proposed the guest's sites, r²SCAN relaxed 6 of them, and the lowest sound one was taken. Each denser cell starts from that site in a smaller repeat, with no new search, so it needn't be the lowest form at its coverage, and whether it would form wasn't calculated. Every cell was relaxed as a bicrystal with guests at one of its two boundaries, whose grains could part and slide, and then between perfect crystals as the clean one was. The guests are an ordered array, and not a random one. The dilute guest had no moment over 0.1 μB, so no cell has spin.", "tests": "On 15 ordered grain boundaries in 11 conductors, 25 Å of each crystal in the slab changed the resistance by at most 0.5%. Relaxing a region about 10 Å thicker around each of those boundaries changed its resistance by at most 2%. As a second code, SIESTA with TBtrans repeated 200 of our smaller ordered boundaries in PBEsol, on the same structures and by the same formula. Of those, 95 had a guest, and 183 were drawn at random. It gave no result on 2 more. Our DFT code's whole resistance differed from SIESTA's by a median 1.3%, and by at most 20%. In seven null tests, in which the guest was the host's own atom in a shaken supercell, the resistance came within 1.5% of the clean boundary's, and our margin for a real change is twice that. Without the refined run, what the guests add in the main method moved by a median 0.2% of the clean boundary's resistance, and by at most 3%, in 51 cells of 19 cases. A null test at copper's coherent twin was then 3.6% off, so without that run the margin is 7% at a boundary that reflects under a tenth.", "lab_check": "We found no usable measurement of what a known amount of an impurity adds to a boundary's resistance. On elemental metals' clean boundaries this method missed its lab check, as in earlier studies, since real polycrystals resisted up to several times as much.", "the_dilute_site": {"about": "In r²SCAN, PBEsol and RPBE, on r²SCAN's structures, scaled to each method's lattice, at a fixed length and at 0 K. A negative energy favours the boundary over the guest's lowest site in the bulk. In 20 tests, twice the area moved such an energy by about 0.04 eV on average (3 to 6% of the mean size), and by 0.2 eV at most. The lab check above isn't of these energies.", "sort": "in place of Rh", "distance_from_the_boundary's_plane_A": 1.31, "segregation_energy_eV": {"r²SCAN": -0.3, "PBEsol": -0.3, "RPBE": -0.29}}, "by_coverage": [{"guests_per_nm2": 1.23, "guests'_spacing_along_their_rows_and_between_those_A": [8.5, 9.6], "doubts": ["Some of these results are doubtful; see the notes after them."], "results": {"r²SCAN": {"specific_resistance_fOhm_m2": 0.511, "conductance_per_fOhm_m2": 1.059, "perfect_crystal's_ballistic_conductance_per_fOhm_m2": 2.31, "percent_of_channels_reflected": 54.1, "program's_estimate_of_the_k_sum's_error_in_the_conductance_percent": 0.9}, "PBEsol": {"specific_resistance_fOhm_m2": 0.515, "conductance_per_fOhm_m2": 1.052, "perfect_crystal's_ballistic_conductance_per_fOhm_m2": 2.29, "percent_of_channels_reflected": 54.2, "program's_estimate_of_the_k_sum's_error_in_the_conductance_percent": 0.9}, "LAK": {"specific_resistance_fOhm_m2": 0.502, "conductance_per_fOhm_m2": 1.073, "perfect_crystal's_ballistic_conductance_per_fOhm_m2": 2.33, "percent_of_channels_reflected": 53.9, "program's_estimate_of_the_k_sum's_error_in_the_conductance_percent": 0.9}}, "clean_boundary's_specific_resistance_fOhm_m2": {"r²SCAN": 0.503, "PBEsol": 0.507, "LAK": 0.495}, "added_resistance_fOhm_m2": {"r²SCAN": 0.008, "PBEsol": 0.008, "LAK": 0.008}, "added_as_percent_of_the_clean": {"r²SCAN": 2, "PBEsol": 2, "LAK": 2}, "agreement": "The change is within our margin of 3% in every method.", "in_r²SCAN": {"guest's_neighbours_within_1.25_times_its_shortest_bonds_A": {"Rh": [2.63, 2.67, 2.68, 2.7, 2.74, 2.78, 2.79, 2.79, 2.84, 2.85, 2.93]}, "widening_over_the_clean_boundary_A": 0.04, "grains'_slide_from_the_start_A": 0.08, "largest_change_in_a_distance_under_3.5_A_from_the_start_A": 0.05, "guest's_Bader_charge_e": 0.06}, "notes_on_the_results": {"doubts": ["In r²SCAN and PBEsol and LAK this cell or the clean one lacks the second, refined self-consistent run, so their difference is less sure."]}}, {"guests_per_nm2": 3.7, "guests'_spacing_along_their_rows_and_between_those_A": [4.7, 5.8], "doubts": ["Some of these results are doubtful; see the notes after them."], "results": {"r²SCAN": {"specific_resistance_fOhm_m2": 0.493, "conductance_per_fOhm_m2": 1.08, "perfect_crystal's_ballistic_conductance_per_fOhm_m2": 2.31, "percent_of_channels_reflected": 53.2, "program's_estimate_of_the_k_sum's_error_in_the_conductance_percent": 0.9}, "PBEsol": {"specific_resistance_fOhm_m2": 0.503, "conductance_per_fOhm_m2": 1.065, "perfect_crystal's_ballistic_conductance_per_fOhm_m2": 2.29, "percent_of_channels_reflected": 53.5, "program's_estimate_of_the_k_sum's_error_in_the_conductance_percent": 0.9}, "LAK": {"specific_resistance_fOhm_m2": 0.483, "conductance_per_fOhm_m2": 1.096, "perfect_crystal's_ballistic_conductance_per_fOhm_m2": 2.33, "percent_of_channels_reflected": 52.9, "program's_estimate_of_the_k_sum's_error_in_the_conductance_percent": 0.8}}, "clean_boundary's_specific_resistance_fOhm_m2": {"r²SCAN": 0.503, "PBEsol": 0.507, "LAK": 0.495}, "added_resistance_fOhm_m2": {"r²SCAN": -0.01, "PBEsol": -0.004, "LAK": -0.012}, "added_as_percent_of_the_clean": {"r²SCAN": -2, "PBEsol": -1, "LAK": -2}, "agreement": "The change is within our margin of 3% in every method.", "in_r²SCAN": {"guest's_neighbours_within_1.25_times_its_shortest_bonds_A": {"Rh": [2.73, 2.8, 2.81, 2.81, 2.82, 2.82, 2.83, 2.83, 2.83, 3.3, 3.3, 3.35, 3.36, 3.42, 3.42]}, "widening_over_the_clean_boundary_A": 0.19, "grains'_slide_from_the_start_A": 1.14, "largest_change_in_a_distance_under_3.5_A_from_the_start_A": 0.87, "guest's_Bader_charge_e": 0.11}, "notes_on_the_results": {"doubts": ["From its start at the searched site the grains slid by 1.1 Å, and neighbours' distances changed by up to 0.9 Å. So the boundary has changed its form, and the added resistance includes that.", "In r²SCAN and PBEsol and LAK this cell or the clean one lacks the second, refined self-consistent run, so their difference is less sure."]}}], "the_boundary": {"about": "In r²SCAN, for the clean boundary in the periodic bicrystal. A bond joins atoms within 3.24 Å. An atom is disturbed if its neighbours lie, as a root mean square, over a tenth of the shortest bond from their places in either grain.", "lattice_constants_A": [3.801, 3.801, 3.801], "energy_J_m2": 1.349, "excess_volume_A3_per_A2": 0.25, "repeat's_area_A2": 27.0, "the_boundary's_plane_is": "a glide plane", "disturbed_atoms_per_nm2": 37.0, "net_bonds_missing_per_nm2": 22.2, "shortest_distances_A": {"bicrystal": {"Rh–Rh": 2.48}, "bulk": {"Rh–Rh": 2.69}}}, "structure_at_3.7_guests_per_nm2": {"guest's_place_among_the_atoms_between_counted_from_0": 17, "repeat_in_the_plane_A": [[4.3886, 4.1051, 0.0], [-2.1943, 4.1051, 0.0]], "lower_crystal": {"fills_the_heights_below_A": 3.159, "vectors_A": [[-2.1943, 4.1051, 0.0], [-4.3886, -4.1051, 0.0], [0.0, -2.639, 0.5079]], "atoms_A": [["Rh", 0.533, 0.742, 6.46]]}, "atoms_between_A": [["Rh", 0.529, 4.263, 3.413], ["Rh", 0.525, 1.622, 3.926], ["Rh", 2.723, 7.199, 4.419], ["Rh", 2.725, 4.566, 4.953], ["Rh", 0.53, 6.031, 5.435], ["Rh", 0.53, 3.381, 5.934], ["Rh", 0.543, 0.741, 6.476], ["Rh", 2.735, 6.323, 6.958], ["Rh", 2.729, 3.667, 7.468], ["Rh", 0.519, 5.121, 7.964], ["Rh", 0.536, 2.48, 8.507], ["Rh", -1.64, 3.974, 9.052], ["Rh", 2.726, 5.444, 9.442], ["Rh", 2.767, 2.758, 9.985], ["Rh", 0.543, 4.233, 10.473], ["Rh", 2.731, 7.15, 11.767], ["Rh", 2.786, 4.585, 11.762], ["Ag", 0.82, 1.733, 11.758], ["Rh", 0.544, 4.232, 13.05], ["Rh", 2.765, 2.757, 13.538], ["Rh", 2.726, 5.446, 14.08], ["Rh", -1.642, 3.976, 14.467], ["Rh", 0.535, 2.481, 15.02], ["Rh", 0.519, 5.123, 15.56], ["Rh", 2.73, 3.669, 16.058], ["Rh", 2.735, 6.322, 16.567], ["Rh", 0.545, 0.738, 17.045], ["Rh", 0.533, 3.374, 17.584], ["Rh", 0.536, 6.025, 18.083], ["Rh", 2.732, 4.563, 18.57], ["Rh", -1.659, 3.095, 19.111], ["Rh", 0.532, 1.626, 19.604], ["Rh", 0.533, 4.263, 20.107], ["Rh", 2.73, 2.801, 20.614], ["Rh", 2.723, 5.434, 21.122], ["Rh", -1.659, 3.972, 21.638]], "upper_crystal": {"fills_the_heights_above_A": 21.888, "vectors_A": [[2.1943, -4.1051, 0.0], [4.3886, 4.1051, 0.0], [0.0, 2.639, 0.5079]], "atoms_A": [["Rh", 2.732, 7.192, 19.094]]}}, "run_times": ["r²SCAN relaxation between two leads, in our DFT code (64 atoms): 12 s on one H200.", "r²SCAN relaxation of a bicrystal and its third vector, in our DFT code (144 atoms): 19 s on one H100.", "r²SCAN relaxation of a bicrystal and its third vector, in our DFT code (144 atoms): 113 s on 32 vCPUs (Intel Xeon).", "r²SCAN relaxation between two leads, in our DFT code, 2 runs (64 to 192 atoms): 14 to 26 s each on one H100.", "r²SCAN transmission in our DFT code, 3 runs (96 to 288 atoms): 62 to 395 s each on one H100.", "PBEsol transmission in our DFT code, 2 runs (96 to 288 atoms): 82 to 382 s each on one H100.", "LAK transmission in our DFT code, 2 runs (96 to 288 atoms): 92 to 449 s each on one H100.", "PBEsol transmission in our DFT code (96 atoms): 1,004 s on 32 vCPUs (Intel Xeon).", "LAK transmission in our DFT code (96 atoms): 832 s on 32 vCPUs (Intel Xeon).", "r²SCAN relaxation of a bicrystal and its third vector, in our DFT code, 2 runs (48 atoms): 108 to 112 s each on 16 vCPUs (AMD EPYC, Intel Xeon)."]}